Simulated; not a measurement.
{"formula": "Al2Ge2O7", "space_group": "C2/c", "property": "vacancy", "of": {"defect": "Al vacancy", "charge": 0}, "method": {"name": "r²SCAN supercell, relaxed in a fixed cell", "program": "dft", "known_error": "In 25 pure metals the vacancy's energy was 0.3 eV from the measured one on average and up to 1.1 eV off, and five vacancies other than O's in compounds with a gap were 0.2 to 1.1 eV too low; no alloy or metallic compound was checked, and of magnetic compounds only two oxides, whose O vacancies were 0.3 and 0.9 eV too high."}, "notes": ["It is in a supercell of 110 atoms that repeats every 11.4 Å.", "In the compound the chemical potential of Al is at most its element's, and wherever it is lower, the vacancy costs less by as much.", "Only the neutral defect was calculated, though in a crystal with a gap a charged one may cost less.", "The remaining notes are on the crystal's structure and ground state.", "The gap in r²SCAN is typically 20 to 30% too narrow, by our tests."], "caution": "Some of these results are doubtful; see the notes after them.", "values": {"formation_energy_with_its_atom_put_in_its_element_eV": 13.74, "the_same_with_no_atom_moved_eV": 14.49, "element_as": "fcc Al (space group Fm-3m)", "change_of_net_moment_muB": 3.0}, "structure": {"cell": {"a": 7.159, "b": 7.742, "c": 9.716, "beta": 110.5}, "sites": [["Al", "8f", 0.1706, 0.0769, 0.4788], ["Ge", "8f", 0.2406, 0.2518, 0.7945], ["O", "4e", 0, 0.6657, 0.25], ["O", "8f", 0.1008, 0.0831, 0.1026], ["O", "8f", 0.2111, 0.2723, 0.3714], ["O", "8f", 0.2135, 0.4314, 0.1016]], "relaxed_in": "r²SCAN", "starting_structure": "a measured one from the Crystallography Open Database"}, "ground_state": {"method": "r²SCAN", "program": "dft", "energy_above_hull_meV_per_atom": 28, "magnetic_order": "none"}, "notes_on_the_results": {"notes": ["Relaxing moves the nearest atoms: 5 O by 0.02 to 0.18 Å outwards. The only distance that shortens by 0.4 Å or more, to under 3.6 Å, is O–O, from 2.96 to 2.49 Å.", "The crystal's gap in r²SCAN is 4.43 eV, and the vacancy leaves 1.0 empty states in it, about 0.6 eV above the valence band, and 1.0 empty states in it, about 0.9 eV above the valence band, and 1.0 empty states in it, about 1.5 eV above the valence band.", "Many real oxides, nitrides and halides trap a hole on one or two anions beside a cation's vacancy, and a functional without exact exchange tends to spread it. So such a vacancy's empty levels may lie much deeper in the gap, and nothing here shows that it is a shallow acceptor.", "A learned potential (PET-OMat) gave DFT its first guess. It also pushed the atoms around this vacancy to look for other minima, and the lowest that it reached in that way led DFT to the same energy as another starting structure. From the undistorted crystal, DFT reached the same energy. Four further starting structures for DFT had a new bond between two of the vacancy's anions. Those gave no clearly lower form. Also relaxed: the same site from a starting structure with bonded anions, 0.20 eV higher (its largest move is O's 1.06 Å, its shortest new contact is O–O at 1.48 Å and its highest filled level lies about 0.4 eV above the valence band); the same site from a starting structure with bonded anions, 0.53 eV higher (its largest move is O's 1.10 Å, its shortest new contact is O–O at 1.32 Å and its highest filled level lies about 0.5 eV above the valence band)."]}, "run_times": {"this_property": ["The learned potential PET-OMat, relaxations of a supercell with a vacancy (109 atoms, 1 defect position): 2.4 min on 16 vCPUs (AMD EPYC).", "r²SCAN relaxation in a fixed cell, 15 runs (8 k-points): from 43 s (110 atoms, 5 steps) to 6.8 min (109 atoms, spin-polarised, 9 steps) on 16 vCPUs (AMD EPYC), summing to 47 min.", "r²SCAN single point, 16 runs: from 8 s (22 atoms, 135 k-points) to 4.5 min (109 atoms, 3×3×3 k-mesh, spin-polarised) on 16 vCPUs (AMD EPYC), summing to 30 min.", "r²SCAN single point (22 atoms, 40 k-points): 11 s on 4 vCPUs (AMD EPYC).", "Together these used 21 vCPU-hours.", "Its runs, timed or not, include those on the perfect crystal, but not any shared ones behind its element's energy."]}}